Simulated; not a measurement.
{"formula": "FeCo2", "space_group": "C2/m", "property": "plasma frequency and Fermi velocity", "method": {"name": "r²SCAN", "program": "The DFT code and BoltzTraP2 26.3.1", "known_error": "In our tests on 28 metals, its plasma frequencies missed the measured ones by 13% in the median and were mostly too high, most of all in the magnets Fe and FeSn, at 1.7 and 2.6 times the measured."}, "notes": ["BoltzTraP2 interpolated the bands from 852 irreducible k-points. The sums over the Fermi surface are at 300 K, without spin–orbit coupling. The plasma frequency is Drude's, unscreened. All electrons are taken to have one mean free path λ, which isn't calculated. Correlations that make electrons heavier are left out.", "These are the figures of the magnetic order that is given, and can change much with that order.", "The remaining notes are on the crystal's structure and ground state.", "r²SCAN puts the magnetic metals Cr, Fe and Co too low in energy beside many of their compounds, so one that has been made can seem unstable, most of all where that element is among its competing phases.", "r²SCAN can give a metal moments that are too large, or that the real one lacks, and can choose the wrong order."], "caution": "The crystal's structure or ground state is in some doubt; see the notes after the results.", "values": {"plasma_frequency_eV": 7.23, "rms_fermi_velocity_1e5_m_per_s": 5.78, "resistivity_times_mean_free_path_1e-16_ohm_m2": 7.28, "lowest_plasma_frequency_eV": 7.07, "highest_plasma_frequency_eV": 7.48, "resistivity_times_mean_free_path_along_best_axis_1e-16_ohm_m2": 6.63, "resistivity_times_mean_free_path_along_worst_axis_1e-16_ohm_m2": 7.81, "spin_polarisation_of_current_percent": 62}, "structure": {"cell": {"a": 8.487, "b": 3.982, "c": 4.897, "beta": 125.28}, "sites": [["Fe", "4i", 0.1691, 0, 0.0868], ["Co", "4i", 0.1661, 0, 0.5833], ["Co", "4i", 0.4981, 0, 0.2482]], "relaxed_in": "r²SCAN", "starting_structure": "a calculated one from the Alexandria database"}, "ground_state": {"method": "r²SCAN", "program": "dft", "energy_above_hull_meV_per_atom": 27, "magnetic_order": "ferromagnetic"}, "notes_on_the_results": {"notes": ["The plasma frequency is 7.48 eV at 17° from a, 7.14 at 17° from the normal to the ab plane and 7.07 along b, with a root mean square of 7.23.", "The resistivity times λ is 6.63 × 10⁻¹⁶ Ω m² at 8° from [10−1], 7.50 along b and 7.81 at 27° from the normal to the ab plane, with a harmonic mean of 7.28.", "The mean plasma frequency is 6.50 eV for the majority spin and 3.17 eV for the minority spin, which add in squares. In these sums the two spins have 0.13 and 0.55 states per eV and atom, with root-mean-square velocities of 11.9 and 2.82 × 10⁵ m/s. With one relaxation time, the current's spin polarisation is 62%, in favour of the majority spin.", "The remaining notes are on the crystal's structure and ground state.", "Another structure of this formula, one from Alexandria in space group P4/mmm, lies 16 meV per atom below the crystal."]}, "run_times": {"this_property": ["r²SCAN single point with band energies, 4 runs (6 atoms, 1,350 k-points, spin-polarised): from 24 s (bands at 426 k-points) to 29 s (bands at 320 k-points) on 16 vCPUs (AMD EPYC), summing to 1.7 min.", "BoltzTraP2, band interpolation and Boltzmann transport, 2 runs (6 atoms): 17 s (9 bands, 320 irreducible k-points) and 25 s (10 bands, 852 irreducible k-points) on 4 vCPUs (AMD EPYC).", "Together these used 30 vCPU-minutes."]}}